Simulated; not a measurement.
{"formula": "In3SnBr5", "space_group": "P2_12_12_1", "property": "Bader charges", "method": {"name": "r²SCAN+rVV10, with Bader's analysis of the density", "program": "our DFT code", "known_error": "In our tests on over 100 crystals, our DFT code's and VASP's mean charges of an element differed by 0.01 e in the median, and by about 0.3 e at most, in perchlorates, where our DFT code's match a calculation with all the electrons."}, "notes": ["A Bader charge is not an oxidation state: in a salt it's usually smaller, and in an alloy it also counts how the atoms share the space.", "Our own script averages the atoms' charges, and gives any maximum of the density on a bond between two like atoms of a non-metal or metalloid to those atoms.", "The values leave out spin–orbit coupling.", "The remaining notes are on the crystal's structure and ground state.", "The gap of a halide in r²SCAN+rVV10 is typically 25 to 35% too narrow, by our tests."], "structure": {"cell": {"a": 8.304, "b": 8.991, "c": 15.176}, "sites": [["In", "4a", 0.0531, 0.1057, 0.2121], ["In", "4a", 0.0888, 0.1827, 0.5238], ["In", "4a", 0.2145, 0.6994, 0.4456], ["Sn", "4a", 0.0638, 0.5478, 0.7], ["Br", "4a", 0.0825, 0.8346, 0.6299], ["Br", "4a", 0.101, 0.005, 0.9801], ["Br", "4a", 0.1073, 0.4703, 0.1027], ["Br", "4a", 0.2315, 0.1774, 0.7311], ["Br", "4a", 0.2474, 0.3362, 0.3427]], "relaxed_in": "r²SCAN+rVV10", "starting_structure": "a calculated one from the Materials Cloud three-dimensional crystals database, as copied in the data set Massive Atomic Diversity"}, "values": {"mean_charges_e": {"In": 0.73, "Sn": 1.17, "Br": -0.67}, "mean_basin_volumes_Å3": {"In": 28.5, "Sn": 24.2, "Br": 34.7}}, "ground_state": {"method": "r²SCAN+rVV10", "program": "our DFT code", "energy_above_hull_meV_per_atom": 15, "magnetic_order": "none"}, "run_times": {"this_property": ["Our DFT code, r²SCAN+rVV10 single point with Bader charges (36 atoms, 36 k-points): 47 s on 16 vCPUs (AMD EPYC)."]}}